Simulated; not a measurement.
{"formula": "Sr3Pd6As4P2", "space_group": "Immm", "property": "Bader charges", "method": {"name": "r²SCAN, with Bader's analysis of the density", "program": "our DFT code", "known_error": "In our tests on over 100 crystals, our DFT code's and VASP's mean charges of an element differed by 0.01 e in the median, and by about 0.3 e at most, in perchlorates, where our DFT code's match a calculation with all the electrons."}, "notes": ["Sites are numbered by element in the order of the structure's list, and are given only where an element's atoms differ by 0.05 e or more.", "A Bader charge is not an oxidation state: in a salt it's usually smaller, and in an alloy it also counts how the atoms share the space.", "Our own script averages the atoms' charges, and gives any maximum of the density on a bond between two like atoms of a non-metal or metalloid to those atoms.", "Electrons between the atoms, as in an electride, count as an atom's unless the density has a maximum there."], "structure": {"cell": {"a": 4.336, "b": 10.082, "c": 13.177}, "sites": [["Sr", "2a", 0, 0, 0], ["Sr", "4i", 0, 0, 0.3273], ["Pd", "4h", 0, 0.2282, 0.5], ["Pd", "8l", 0, 0.2571, 0.1485], ["As", "8l", 0, 0.3731, 0.3296], ["P", "4g", 0, 0.3902, 0]], "relaxed_in": "r²SCAN", "starting_structure": "a calculated one, made by putting other elements into a structure from the Materials Project or the Crystallography Open Database and relaxing it with the learned potential PET-OMat"}, "values": {"mean_charges_e": {"Sr": 1.42, "Pd": -0.29, "As": -0.47, "P": -0.33}, "charges_of_unlike_sites_e": {"Pd1": -0.24, "Pd2": -0.31}, "mean_basin_volumes_Å3": {"Sr": 17.7, "Pd": 18.9, "As": 21.7, "P": 17.2}}, "ground_state": {"method": "r²SCAN", "program": "our DFT code", "energy_above_hull_meV_per_atom": 0, "magnetic_order": "none"}, "run_times": {"this_property": ["Our DFT code, r²SCAN single point with Bader charges (15 atoms, 324 k-points): 15 s on 16 vCPUs (AMD EPYC)."]}}